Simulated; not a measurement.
{"formula": "SrCuTaS4", "space_group": "P2_1/m", "property": "large polarons", "method": {"name": "r²SCAN+rVV10, by Fröhlich's model and Feynman's solution of it, from the band masses, the Born charges and the vibrations at Γ, with the response to a field in r²SCAN", "program": "dft", "known_error": "In our tests on six simple semiconductors and halides, the electrons' coupling lay within 20% of the value that follows from measurements in five (listed by Devreese, arXiv:cond-mat/0004497) and was half of it in CuCl (whose measured phonon we took from memory), and holes, edges of d or f bands and compounds of Pb, Bi or Po weren't tested."}, "notes": ["Spin–orbit coupling is left out. Where an edge is made of the levels of Ta, other than s levels, it can change that carrier's mass severalfold, and the other values change with the mass.", "Masses are in electron masses, at the polar phonons' energy from each band edge, and α is the Fröhlich coupling. The model leaves out short-range forces, which can trap a carrier whatever its α.", "Here k is in the reciprocal vectors of the cell that is given.", "The remaining notes are on the crystal's structure and ground state.", "r²SCAN+rVV10 puts Cu's and Ag's filled d levels too high, so such a compound's gap is typically 0.6 to 1.1 eV too narrow, and can close."], "caution": "Some of these results are doubtful; see the notes after them.", "structure": {"cell": {"a": 5.682, "b": 7.841, "c": 7.777, "beta": 100.26}, "sites": [["Sr", "2e", 0.1874, 0.25, 0.1058], ["Cu", "2e", 0.3026, 0.25, 0.6957], ["Ta", "2e", 0.7929, 0.25, 0.6958], ["S", "2e", 0.495, 0.25, 0.4595], ["S", "2e", 0.6158, 0.25, 0.937], ["S", "4f", 0.0515, 0.024, 0.7311]], "relaxed_in": "r²SCAN+rVV10", "starting_structure": "a calculated one from the Alexandria database"}, "values": {"electron_frohlich_coupling": null, "electron_polaron_binding_meV": null, "electron_polaron_mass_m_e": null, "hole_frohlich_coupling": null, "hole_polaron_binding_meV": null, "hole_polaron_mass_m_e": null, "mean_longitudinal_polar_phonon_meV": null}, "ground_state": {"method": "r²SCAN+rVV10", "program": "dft", "energy_above_hull_meV_per_atom": 105, "magnetic_order": "none"}, "notes_on_the_results": {"notes": ["A vibration at Γ is imaginary, at 36i cm⁻¹, so the crystal would distort. That vibration's kinetic energy is 63% S and 32% Sr.", "ε∞ is 5.24. What follows is for the undistorted crystal, and leaves out any vibration that stays imaginary with the long wave's own field. By the others, 1/ε∞ − 1/ε₀, as a mean over directions, is 0.0754. The longitudinal polar modes that screen most lie between 12 and 57 meV. One mean stands for them only roughly. Of all this, only ε∞ counts as a value.", "Electrons, at a point near k = (0.3, 0.04, −0.22): the conductivity mass is 1.3, and α uses ⟨√m⟩² = 1.5. Summed over the polar modes, α is 2.31, and with a mean phonon of 24 meV the length √(ħ/2mω) is 10.1 Å. The polaron is bound by 57.3 meV, and its mass is 2.3. With the band's anisotropy, the coupling is taken to add to the polaron's mass as α = 2.72 would in a round band. By direction and band, the masses run from about 0.68 to 2.7 or more, so one mass stands for them only roughly. None of these numbers for the electrons counts as a value, since the crystal would distort, and since in r²SCAN+rVV10 another valley at a point near k = (0, 0.38, 0.5), or a flat stretch of the band, lies within 0.05 eV of their edge, and the model leaves that out.", "Holes, at the zone-boundary point k = (0.5, 0, 0): the conductivity mass is 2.3, and α uses ⟨√m⟩² = 2.8. Summed over the polar modes, α is 3.05, and with a mean phonon of 24 meV the length √(ħ/2mω) is 7.5 Å. The polaron is bound by 78.0 meV, and its mass is 5.4. With the band's anisotropy, the coupling is taken to add to the polaron's mass as α = 3.77 would in a round band. By direction and band, the masses run from about 1.4 to 11 or more, so one mass stands for them only roughly. None of these numbers for the holes counts as a value, since the crystal would distort."]}, "run_times": {"this_property": ["r²SCAN+rVV10 finite-difference Γ-point phonons with their ground state (14 atoms, 40 k-points): 3.0 min on 16 vCPUs (Intel Xeon).", "r²SCAN DFPT permittivity and Born charges with their ground state (14 atoms, 40 k-points, further k-points of its own for the field's response): 15 s on 16 vCPUs (AMD EPYC).", "r²SCAN+rVV10 single point with band energies, 2 runs (14 atoms, 36 k-points): 15 s (bands at 105 k-points) and 36 s (bands at 392 k-points) on 16 vCPUs (Intel Xeon).", "r²SCAN+rVV10 single point with band energies (14 atoms, 36 k-points, bands at 9 k-points): 13 s on 4 vCPUs (Intel Xeon).", "Together these used 66 vCPU-minutes."]}}